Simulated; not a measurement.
{"formula": "BaIrAs2", "space_group": "Cmcm", "property": "Bader charges", "method": {"name": "r²SCAN, with Bader's analysis of the density", "program": "our DFT code", "known_error": "In our tests on over 100 crystals, our DFT code's and VASP's mean charges of an element differed by 0.01 e in the median, and by about 0.3 e at most, in perchlorates, where our DFT code's match a calculation with all the electrons."}, "notes": ["Sites are numbered by element in the order of the structure's list, and are given only where an element's atoms differ by 0.05 e or more.", "A Bader charge is not an oxidation state: in a salt it's usually smaller, and in an alloy it also counts how the atoms share the space.", "Our own script averages the atoms' charges, and gives any maximum of the density on a bond between two like atoms of a non-metal or metalloid to those atoms.", "Electrons between the atoms, as in an electride, count as an atom's unless the density has a maximum there.", "The values leave out spin–orbit coupling."], "structure": {"cell": {"a": 4.655, "b": 17.288, "c": 4.567}, "sites": [["Ba", "4c", 0, 0.1032, 0.25], ["Ir", "4c", 0, 0.309, 0.25], ["As", "4c", 0, 0.4506, 0.25], ["As", "4c", 0, 0.751, 0.25]], "relaxed_in": "r²SCAN", "starting_structure": "a calculated one from the Open Quantum Materials Database"}, "values": {"mean_charges_e": {"Ba": 1.3, "Ir": -0.58, "As": -0.36}, "charges_of_unlike_sites_e": {"As1": -0.62, "As2": -0.09}, "mean_basin_volumes_Å3": {"Ba": 25.0, "Ir": 21.6, "As": 22.6}}, "ground_state": {"method": "r²SCAN", "program": "our DFT code", "energy_above_hull_meV_per_atom": 46, "magnetic_order": "none"}, "run_times": {"this_property": ["Our DFT code, r²SCAN single point with Bader charges (8 atoms, 512 k-points): 43 s on 4 vCPUs (AMD EPYC)."]}}